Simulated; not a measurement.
{"step": "CH2OH* → CH2* + OH*", "face": "Mo₅Si₃(110)", "about": "Part of a network of reactions for the thermal atomic layer deposition of Mo5Si3 on itself. The slab was cut from the crystal at rev-vdW-DF2's lattice (a = 9.661, c = 4.905 Å), and is 6.8 Å thick, with its lowest 39% of atoms held and Si outermost. In rev-vdW-DF2 it had the lowest surface energy of 18 endings of 3 low-index faces that aren't polar, each in its smallest cell, at chemical potentials midway between those of the film's equilibria with its two neighbouring solids. In rev-vdW-DF2's tests of this slab with Cl, CO and an adatom, a finer k-mesh than the energies' moved an energy of adsorption by up to 0.01 eV (0.7%), a wider cell (where the site was the same) by 0.010 eV (0.5%), and more held layers by 0.11 eV (5.8%), where the percentages are of those energies' mean size.", "method": "Plane-wave PAW DFT in our DFT code. rev-vdW-DF2 made the structures and vibrations, from starts that learned potentials proposed, and r²SCAN+rVV10, optB88-vdW and RPBE are single points on those structures. optB88-vdW is close kin to rev-vdW-DF2, so their agreement shows little, and RPBE has no dispersion, so it binds large fragments too weakly. A star marks what is adsorbed. Each fragment is alone in its cell on a clean face, where a film that grows is crowded and rough. Energies are electronic, with no zero-point energy unless they say so. The slab is Mo30Si24, with its lowest 21 atoms held, in a cell of 1.01 nm² by 22.5 Å, with a dipole correction. Its k-mesh is 2×2 shifted for structures and 3×3 for energies, which are extrapolated from a Gaussian smearing of 0.2 eV. Each energy had a search for lower electronic states. rev-vdW-DF2's also tested for a magnet, and the other methods have spin only where it found one. Wavenumbers are with the slab held still, so by the reduced mass the stretch of a bond to one of its atoms is too low, by up to about half where that atom is much the lighter. Reactants and products are each at their lowest found, and apart, from runs that aren't among those timed here. Atoms count as bonded within 1.22 times the sum of their covalent radii plus 0.1 Å, and hollows of different stacking aren't told apart.", "search": "The learned potential PET-MAD began 18 scans and 40 guesses with the bonds half made, and refined the lowest, which it also tried at 24 other places. Another learned potential climbed from 32 copies of the lowest tops. DFT tried 4 of the lowest paths, and a lower one may exist. Moves between sites and conformers are taken to be faster than the step. One calculator jumped between all these structures, which is the likely cause of any warning on its trajectory's energy.", "known_errors": ["Against 15 barriers of small molecules on Ru, Rh, Ir and NiAl, derived from measurements (three are those of functionals that match molecular beams, one of them RPBE), the mean absolute error was 0.41 eV (46% of the mean size) in rev-vdW-DF2, 0.50 (55%) in r²SCAN+rVV10, 0.35 (39%) in optB88-vdW and 0.16 (18%) in RPBE. On average rev-vdW-DF2 put the 7 from the gas 0.56 eV (77%) too low, the 5 splittings on the surface 0.29 eV (31%) too low and the 3 recombinations 0.28 eV (22%) too high. In rev-vdW-DF2, 29 differences between them of over 0.2 eV (0.87 on average) were 58% off, and 86% had the right sign. So rev-vdW-DF2 missed our pass mark (0.2 eV and 25%, with differences under 50% off and 85% right in sign). RPBE met it. Trends between faces are barely tested. No measured case had a halogen, a precursor or a large ligand, or was on Mo or a silicide.", "A random 162 steps were searched again on PET-MAD alone, about three times as hard and from another seed. In rev-vdW-DF2 its top was over 0.1 eV lower (about 14% of a typical barrier) in 24, and that much higher in 11. Only 10 of the lower ones were converged saddles that lead to the products, and those were at most 0.5 eV lower.", "As a test of the program alone, VASP made r²SCAN+rVV10 single points on the same structures for 1099 steps of smaller fragments without spin. Its barriers differed from our DFT code's by a mean 0.004 eV (0.6% of their mean size), and by at most 0.03."], "outcome": "The top is a saddle that was converged on DFT's forces, with a negative curvature along its mode. DFT relaxations from its two sides gave the structures before and after it. Those could stop at 0.05 eV/Å, so either may be a shelf and no true minimum.", "top_above_the_reactants_eV": {"rev-vdW-DF2": 0.44, "r²SCAN+rVV10": 0.44, "optB88-vdW": 0.49, "RPBE": 0.52, "range": "0.08 eV, 17% of their mean size (0.05 eV without RPBE)"}, "reaction_energy_eV": {"rev-vdW-DF2": -1.26, "r²SCAN+rVV10": -1.43, "optB88-vdW": -1.29, "RPBE": -1.38, "range": "0.17 eV, 13% of their mean size (0.17 eV without RPBE)", "signs": "agree"}, "rates": {"about": "By transition-state theory, at kT/h over the highest in free energy of the top and the two sides, with no tunnelling, diffusion or count of equivalent paths. Where two fragments meet, a constant is per site, and is to be multiplied by both coverages. The adsorbate's atoms vibrate harmonically on a rigid slab, with imaginary modes and those under 50 cm⁻¹ raised to that, which understates the entropy of what is loosely bound.", "°C": [200, 300, 400], "forward": {"rev-vdW-DF2_zero_point_change_to_the_top_eV": -0.1, "rev-vdW-DF2_prefactor_over_the_top_at_300_°C_per_s": "3.8e+12", "log10_rate_constant_per_s": {"rev-vdW-DF2": [8.9, 9.6, 10.1], "r²SCAN+rVV10": [8.9, 9.6, 10.1], "optB88-vdW": [8.4, 9.2, 9.7], "RPBE": [8.1, 8.9, 9.5], "range": [0.8, 0.7, 0.6], "range_without_RPBE": [0.5, 0.4, 0.4]}}, "backward": {"rev-vdW-DF2_zero_point_change_to_the_top_eV": -0.05, "rev-vdW-DF2_prefactor_over_the_top_at_300_°C_per_s": "5.5e+12", "log10_rate_constant_per_s": {"rev-vdW-DF2": [-4.9, -1.8, 0.4], "r²SCAN+rVV10": [-6.7, -3.2, -0.8], "optB88-vdW": [-5.7, -2.4, -0.1], "RPBE": [-7.0, -3.5, -1.1], "range": [2.1, 1.7, 1.5], "range_without_RPBE": [1.8, 1.4, 1.2]}}}, "in_rev-vdW-DF2": {"apart": {"CH2OH*": "C to 1 Mo; O to 1 Mo", "CH2*": "C to 2 Si", "OH*": "O to 2 Mo"}, "along_the_path": {"before": {"eV_against_the_top_on_the_structures_mesh": -0.24, "parting_C1–O4_Å": 1.43, "bonded": "C to 2 Mo; H to 1 Mo"}, "top": {"eV_against_the_top_on_the_structures_mesh": 0.0, "parting_C1–O4_Å": 1.88, "bonded": "C to 2 Mo; H to 1 Mo; O to 1 Si"}, "after": {"eV_against_the_top_on_the_structures_mesh": -0.93, "parting_C1–O4_Å": 2.85, "bonded": "C to 2 Mo and 1 Si; H to 1 Mo; O to 1 Mo and 1 Si"}}, "at_the_top": {"bonds_to_the_slab_Å": {"C1–Mo(s)": [2.1, 2.25], "H3–Mo(s)": [1.96], "O4–Si(s)": [1.82]}, "own_bonds_Å": {"C1–H2": 1.1, "C1–H3": 1.15, "O4–H5": 0.98}, "bader_charge_e": -0.9, "bader_charges_e": {"C1": -0.36, "H2": 0.09, "H3": 0.02, "O4": -1.2, "H5": 0.55}, "work_function_eV": {"clean": 4.92, "with_it": 4.47}, "d_band_centre_of_the_bonded_atoms_when_clean_eV": -0.32, "largest_move_of_a_slab_atom_Å": 0.24, "wavenumbers_cm-1": "374i 179 209 357 416 517 560 572 786 927 972 1481 2424 3021 3488", "structure_Å": "C1 0.00 0.00 0.76; H2 0.43 0.19 1.76; H3 -0.67 -0.91 1.00; O4 -1.45 1.18 0.92; H5 -1.13 2.02 1.34; Mo(s) 1.09 0.65 -0.91; Mo(s) -0.71 -1.32 -0.91; Si(s) -1.83 1.53 -0.82"}}, "run_times": ["a search for a fragment's poses with the learned potential PET-MAD (59 atoms): 212 s on 16 vCPUs (Intel Xeon).", "a search for a step's saddles with the learned potential PET-MAD (59 atoms): 359 s on 16 vCPUs (AMD EPYC).", "rev-vdW-DF2 search for a saddle and its ends in our DFT code, with the learned potential PET-MAD choosing the steps, 2 runs (59 atoms): 415 to 703 s each on 16 vCPUs (AMD EPYC, Intel Xeon).", "rev-vdW-DF2 relaxation of a slab in our DFT code (54 atoms): 20 s on 16 vCPUs (AMD EPYC).", "rev-vdW-DF2 single point on a slab in our DFT code, with a search for lower electronic states, 3 runs (54 to 59 atoms): 14 to 198 s each on 16 vCPUs (AMD EPYC, Intel Xeon).", "r²SCAN+rVV10 single point on a slab in our DFT code, with a search for lower electronic states, 2 runs (54 to 59 atoms): 105 to 115 s each on 16 vCPUs (AMD EPYC, Intel Xeon).", "optB88-vdW single point on a slab in our DFT code, with a search for lower electronic states, 2 runs (54 to 59 atoms): 19 to 35 s each on 16 vCPUs (AMD EPYC).", "RPBE single point on a slab in our DFT code, with a search for lower electronic states, 2 runs (54 to 59 atoms): 16 to 28 s each on 16 vCPUs (AMD EPYC, Intel Xeon).", "searches for saddles and their ends with a learned potential, and not DFT (59 atoms): 19 s on one shared H100.", "rev-vdW-DF2 force constants of an adsorbate by finite differences in our DFT code (59 atoms): 292 s on 16 vCPUs (Intel Xeon)."]}